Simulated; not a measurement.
{"formula": "Cr3Pd12Zn", "space_group": "P4/mmm", "property": "Bader charges", "method": {"name": "r²SCAN, with Bader's analysis of the density", "program": "our DFT code", "known_error": "In our tests on over 100 crystals, our DFT code's and VASP's mean charges of an element differed by 0.01 e in the median, and by about 0.3 e at most, in perchlorates, where our DFT code's match a calculation with all the electrons."}, "notes": ["Sites are numbered by element in the order of the structure's list, and are given only where an element's atoms differ by 0.05 e or more.", "A Bader charge is not an oxidation state: in a salt it's usually smaller, and in an alloy it also counts how the atoms share the space.", "Our own script averages the atoms' charges, and gives any maximum of the density on a bond between two like atoms of a non-metal or metalloid to those atoms.", "Electrons between the atoms, as in an electride, count as an atom's unless the density has a maximum there.", "The remaining notes are on the crystal's structure and ground state.", "r²SCAN puts the magnetic metals Cr, Fe and Co too low in energy beside many of their compounds, so one that has been made can seem unstable, most of all where that element is among its competing phases.", "r²SCAN can give a metal moments that are too large, or that the real one lacks, and can choose the wrong order."], "structure": {"cell": {"a": 3.89, "c": 15.512}, "sites": [["Cr", "1a", 0, 0, 0], ["Cr", "2g", 0, 0, 0.2508], ["Pd", "1c", 0.5, 0.5, 0], ["Pd", "1d", 0.5, 0.5, 0.5], ["Pd", "2h", 0.5, 0.5, 0.2504], ["Pd", "4i", 0, 0.5, 0.1256], ["Pd", "4i", 0, 0.5, 0.3754], ["Zn", "1b", 0, 0, 0.5]], "relaxed_in": "r²SCAN", "starting_structure": "a calculated one from the Alexandria database"}, "values": {"mean_charges_e": {"Cr": 1.03, "Pd": -0.3, "Zn": 0.57}, "charges_of_unlike_sites_e": {"Pd1": -0.34, "Pd2": -0.19, "Pd3": -0.34, "Pd4": -0.34, "Pd5": -0.27}, "mean_basin_volumes_Å3": {"Cr": 10.6, "Pd": 16.0, "Zn": 11.3}}, "ground_state": {"method": "r²SCAN", "program": "our DFT code", "energy_above_hull_meV_per_atom": 7, "magnetic_order": "antiferromagnetic"}, "run_times": {"this_property": ["Our DFT code, r²SCAN single point with Bader charges (32 atoms, 400 k-points, spin-polarised): 4.1 min on 16 vCPUs (Intel Xeon)."]}}